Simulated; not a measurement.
{"formula": "ZnPdF4", "space_group": "I-4", "property": "spin–orbit splittings at the band edges", "method": {"name": "r²SCAN with spin–orbit coupling", "program": "dft", "known_error": "In our tests on 11 semiconductors with no atom heavier than tellurium, r²SCAN's split-off energies were typically 5% under the measured ones (in Carrier and Wei, arXiv:cond-mat/0403409), while its gaps are usually too narrow, and its spin splittings have had only one test against measurement (Sakano et al., arXiv:1205.3005)."}, "notes": ["The bands, and so the gap, were made self-consistent with spin–orbit coupling, with no atom moved.", "Coordinates of k are in the reciprocal axes of the conventional cell."], "caution": "The crystal's structure or ground state is in some doubt; see the notes after the results.", "values": {"r²SCAN_gap_without_the_coupling_eV": 0.77, "r²SCAN_gap_with_the_coupling_eV": 0.76, "valence_top_at": "zone-boundary point k = (0.5, 0.5, 0.5)", "conduction_bottom_at": "zone-boundary point k = (1, 0, 0)", "valence_spin_splitting_meV": 4, "conduction_spin_splitting_meV": 0, "conduction_spin_splitting_coefficient_α_eV_Å": "under 0.05"}, "structure": {"cell": {"a": 6.971, "c": 3.291}, "sites": [["Zn", "2a", 0, 0, 0], ["Pd", "2c", 0, 0.5, 0.25], ["F", "8g", 0.0757, 0.2269, 0.2836]], "relaxed_in": "r²SCAN", "starting_structure": "a calculated one from the Alexandria database"}, "ground_state": {"method": "r²SCAN", "program": "dft", "energy_above_hull_meV_per_atom": 126, "magnetic_order": "none"}, "notes_on_the_results": {"notes": ["Without the coupling, neither edge is a threefold level that lies clear of the other bands, so no split-off energy is given.", "Spins at the valence edge: the band's two branches lie 4.1 meV apart. The edge is a valley away from the k-points at which time reversal makes them meet, so it has no linear coefficient.", "Spins at the conduction edge: the band's two branches lie within 1 meV of each other. Near the zone-boundary point k = (1, 0, 0) they have no splitting that is linear in k, or one with a coefficient under 0.05 eV Å. The fit gives about 0.018, which is too small to be resolved here.", "The remaining notes are on the crystal's structure and ground state.", "The crystal's relaxation moved far from the starting structure.", "In our tests on compounds of Rh, Ir, Pd, Pt or Au with oxygen or a halogen, so narrow a gap in r²SCAN was typically 45 to 65% narrower than HSE06's, which may itself be too wide."]}, "run_times": {"this_property": ["r²SCAN+SOC single point with band energies (6 atoms, 180 k-points, with a search for the band edges over many further k-points): 11 s on 16 vCPUs (AMD EPYC)."]}}